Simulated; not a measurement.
{"formula": "Cs2As3", "space_group": "Fmmm", "property": "large polarons", "method": {"name": "r²SCAN+rVV10, by Fröhlich's model and Feynman's solution of it, from the band masses, the Born charges and the vibrations at Γ, with the response to a field in r²SCAN", "program": "dft", "known_error": "In our tests on six simple semiconductors and halides, the electrons' coupling lay within 20% of the value that follows from measurements in five (listed by Devreese, arXiv:cond-mat/0004497) and was half of it in CuCl (whose measured phonon we took from memory), and holes, edges of d or f bands and compounds of Pb, Bi or Po weren't tested."}, "notes": ["Spin–orbit coupling is left out. Where an edge is made of the levels of As, other than s levels, it can change that carrier's mass severalfold, and the other values change with the mass.", "Masses are in electron masses, at the polar phonons' energy from each band edge, and α is the Fröhlich coupling. The model leaves out short-range forces, which can trap a carrier whatever its α.", "Here k is in the reciprocal vectors of the cell that is given."], "caution": "Some of these results are doubtful; see the notes after them.", "structure": {"cell": {"a": 9.569, "b": 10.469, "c": 15.51}, "sites": [["Cs", "8f", 0.25, 0.25, 0.25], ["Cs", "8h", 0, 0.2275, 0], ["As", "8i", 0, 0, 0.3455], ["As", "16n", 0.2149, 0, 0.4233]], "relaxed_in": "r²SCAN+rVV10", "starting_structure": "a calculated one from the Materials Project"}, "values": {"electron_frohlich_coupling": null, "electron_polaron_binding_meV": null, "electron_polaron_mass_m_e": null, "hole_frohlich_coupling": null, "hole_polaron_binding_meV": null, "hole_polaron_mass_m_e": null, "mean_longitudinal_polar_phonon_meV": null}, "ground_state": {"method": "r²SCAN+rVV10", "program": "dft", "energy_above_hull_meV_per_atom": 0, "magnetic_order": "none"}, "notes_on_the_results": {"notes": ["A vibration at Γ is imaginary, at 29i cm⁻¹, so the crystal would distort. That vibration's kinetic energy is 95% As.", "ε∞ is 5.07. What follows is for the undistorted crystal, and leaves out any vibration that stays imaginary with the long wave's own field. By the others, 1/ε∞ − 1/ε₀, as a mean over directions, is 0.0673. The longitudinal polar modes that screen most lie between 9 and 14 meV. Of all this, only ε∞ counts as a value.", "Electrons, at a point near k = (0.1, 1, 0): the conductivity mass is 0.59, and α uses ⟨√m⟩² = 0.73. Summed over the polar modes, α is 2.01, and with a mean phonon of 11 meV the length √(ħ/2mω) is 21.4 Å. The polaron is bound by 23.5 meV, and its mass is 0.98. With the band's anisotropy, the coupling is taken to add to the polaron's mass as α = 2.56 would in a round band. By direction and band, the masses run from about 0.29 to 3.3 or more, so one mass stands for them only roughly. None of these numbers for the electrons counts as a value, since the crystal would distort, and since in r²SCAN+rVV10 another valley at the zone-boundary point k = (1, 0, 0), or a flat stretch of the band, lies within 0.05 eV of their edge, and the model leaves that out.", "Holes, at the zone-boundary point k = (0, 1, 0): the conductivity mass is 0.61, and α uses ⟨√m⟩² = 0.68. Summed over the polar modes, α is 1.93, and with a mean phonon of 11 meV the length √(ħ/2mω) is 22.2 Å. The polaron is bound by 22.6 meV, and its mass is 0.94. With the band's anisotropy, the coupling is taken to add to the polaron's mass as α = 2.20 would in a round band. By direction and band, the masses run from about 0.34 to 1.5 or more, so one mass stands for them only roughly. None of these numbers for the holes counts as a value, since the crystal would distort.", "With so narrow a calculated gap, ε∞ and a light band's mass can be far off, and the polarons' values with them.", "The remaining notes are on the crystal's structure and ground state.", "At its size, the gap in r²SCAN+rVV10 is typically 20 to 40% too narrow, by our tests, and can be under half the real one."]}, "run_times": {"this_property": ["r²SCAN+rVV10 finite-difference Γ-point phonons with their ground state (10 atoms, 96 k-points): 98 s on 16 vCPUs (Intel Xeon).", "r²SCAN DFPT permittivity and Born charges with their ground state (10 atoms, 96 k-points, further k-points of its own for the field's response): 83 s on 16 vCPUs (AMD EPYC).", "r²SCAN+rVV10 single point with band energies, 2 runs (10 atoms, 75 k-points): 11 s (bands at 98 k-points) and 14 s (bands at 56 k-points) on 16 vCPUs (Intel Xeon).", "r²SCAN+rVV10 single point with band energies, 3 runs (10 atoms, 75 k-points): from 13 s (bands at 9 k-points) to 23 s (bands at 4 k-points) on 4 vCPUs (Intel Xeon), summing to 49 s.", "Together these used 58 vCPU-minutes."]}}